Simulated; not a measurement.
{"material": "Zn(0001) on MgGa₂O₄(001) (spinel structure)", "family": "metal films on oxides and halides", "design": {"metal": "Zn(0001)", "substrate": "MgGa2O4(001)"}, "interface": "Zn(0001) on MgGa₂O₄(001) (spinel structure)", "metal_structure": "hcp", "model": "A clean film on a clean face, at 0 K. It is strained to a common cell with at least six of its atoms to a layer, and never to a smaller one or a multiple of that, even where the two lattices match, so it usually meets the face at many different sites. The work of adhesion is the work to part them, or twice the metal's surface energy if that is less. The contact angle follows from it by the Young–Dupré equation.", "method": "r²SCAN+rVV10 with PAW at 450 eV, in the DFT code. The learned potential PET-MAD searched for the face's reconstruction and the film's placing, and DFT relaxed the lowest that it found, with the ceramic's lower half held and the film's outer layers rigid. There is no dipole correction. Each material's crystal and surface energy, and an insulator's band edges, were calculated once beforehand, and aren't among this design's timed runs.", "check_against_measurements": {"summary": "The work of adhesion was compared with published wetting, mostly read at second hand (Harding 1970, Ogino 1973, Li 1992, Gladkikh 2015, and others). Nearly all is of liquid drops, whose works were divided by 0.78, the median ratio of the liquids' measured tensions to the calculated surface energies. On 46 pairs, changes were 0.73 J/m² off, against 0.84 for predicting none, but changes of substrate alone were no better than predicting none, and Fe, Co and Ni on silica came out about 1 J/m² too low. So the least change is supported only for a change of metal. A single contact angle, fitted to all pairs, does better, at 0.60. Pairs that reacted in the laboratory were left out, though some are allowed here, such as Ti on MgO. The angle was not scored, and the height and the barrier are unchecked. Three pairs that were found later, on Y₂O₃ and BaTiO₃, were missed by 0.4 to 0.6 J/m², and leave those figures nearly as they are. Only 16 of the listed crystals were compared, so the rest are unchecked, as are films of Sb, Bi and compounds.", "properties": {"work of adhesion": {"bar": "missed, with an error in a change of 0.73 J/m² where at most 0.45 was allowed, and 73% of signs right where 80% were needed", "least_change_taken_as_resolved": "0.8 J/m²"}}, "failed": {"a work of adhesion's change between two substrates": "an error in a change of 0.68 J/m², against a bar of 0.45 and 0.60 for predicting no change"}}, "warnings": ["This face is polar, so half of its outermost plane was moved to the slab's other side. A real one may be compensated otherwise."], "work_of_adhesion_J_per_m2": 0.51, "work_to_part_J_per_m2": 0.51, "work_to_part_before_sides_relax_J_per_m2": 0.65, "work_to_part_by_PET_MAD_J_per_m2": 0.29, "given_back_as_sides_relax_J_per_m2": {"film": 0.09, "ceramic": 0.04}, "contact_angle_degrees": 97, "metal_surface_energy_J_per_m2": 0.58, "ceramic_surface_energy_mean_of_both_faces_J_per_m2": 1.37, "first_layer_above_highest_ceramic_atom_angstrom": 2.66, "first_layer_to_nearest_ceramic_atom": {"Zn–Mg": {"least_angstrom": 3.13, "mean_angstrom": 3.83, "film_atoms": 23, "film_atoms_near_the_least": 8, "near_means_within_angstrom": 0.35}, "Zn–O": {"least_angstrom": 2.29, "mean_angstrom": 3.09, "film_atoms": 23, "film_atoms_near_the_least": 5, "near_means_within_angstrom": 0.35}, "Zn–Ga": {"least_angstrom": 3.07, "mean_angstrom": 3.52, "film_atoms": 23, "film_atoms_near_the_least": 14, "near_means_within_angstrom": 0.35}}, "in_the_top_angstrom_of_a_cell_of_the_bare_face": "8 O, 3 Mg and 4 Ga", "area_angstrom2": 138.4, "film_principal_strains": [0.0538, -0.0373], "angle_as_laid_between_film_shortest_in_plane_bond_and_face_shortest_repeat_degrees": 8.1, "k_mesh": [2, 2, 1], "electron_barrier_with_HSE06_edges_eV": 1.37, "ceramic_HSE06_gap_on_its_mesh_eV": 5.2, "barrier_range_over_the_middle_atoms_eV": 0.46, "barrier_definition": "The bulk's HSE06 conduction edge, lined up on the electrostatic potential at the slab's middle atoms, less the slab's r²SCAN+rVV10 Fermi level. The range is the span of those atoms' line-ups. That span is between single sites of a thin, relaxed slab, and isn't the mean's error. In 173 test designs the innermost atoms alone moved the mean by at most about 0.25 eV.", "bulk_HSE06_and_r2SCAN_edges_seconds_on_16_CPUs": 27, "structure_relaxed_by_PET_MAD": {"cell_angstrom": [[0.0, 11.766, 0.0], [-11.766, 0.0, 0.0], [0.0, 0.0, 27.632]], "elements": ["Mg", "Mg", "O", "O", "O", "O", "O", "O", "O", "O", "Ga", "Ga", "Ga", "Ga", "Ga", "Ga", "Ga", "Ga", "O", "O", "O", "O", "O", "O", "O", "O", "Mg", "Mg", "Mg", "Mg", "O", "O", "O", "O", "O", "O", "O", "O", "Ga", "Ga", "Ga", "Ga", "Ga", "Ga", "Ga", "Ga", "O", "O", "O", "O", "O", "O", "O", "O", "Mg", "Mg", "Mg", "Mg", "O", "O", "O", "O", "O", "O", "O", "O", "Ga", "Ga", "Ga", "Ga", "Ga", "Ga", "Ga", "Ga", "O", "O", "O", "O", "O", "O", "O", "O", "Mg", "Mg", "Mg", "Mg", "O", "O", "O", "O", "O", "O", "O", "O", "Ga", "Ga", "Ga", "Ga", "Ga", "Ga", "Ga", "Ga", "O", "O", "O", "O", "O", "O", "O", "O", "Mg", "Mg", "Zn", "Zn", "Zn", "Zn", "Zn", "Zn", "Zn", "Zn", "Zn", "Zn", "Zn", "Zn", "Zn", "Zn", "Zn", "Zn", "Zn", "Zn", "Zn", "Zn", "Zn", "Zn", "Zn", "Zn", "Zn", "Zn", "Zn", "Zn", "Zn", "Zn", "Zn", "Zn", "Zn", "Zn", "Zn", "Zn", "Zn", "Zn", "Zn", "Zn", "Zn", "Zn", "Zn", "Zn", "Zn", "Zn", "Zn", "Zn", "Zn", "Zn", "Zn", "Zn", "Zn", "Zn", "Zn", "Zn", "Zn", "Zn", "Zn", "Zn", "Zn", "Zn", "Zn", "Zn", "Zn", "Zn", "Zn", "Zn", "Zn", "Zn", "Zn", "Zn", "Zn", "Zn", "Zn", "Zn", "Zn", "Zn", "Zn", "Zn", "Zn", "Zn", "Zn", "Zn", "Zn", "Zn", "Zn", "Zn", "Zn", "Zn", "Zn", "Zn"], "positions_angstrom": [[-7.322, 7.349, 5.757], [-1.439, 1.466, 5.757], [-11.762, 5.614, 5.52], [-5.879, 11.498, 5.52], [-0.006, 11.727, 5.5], [-5.889, 5.844, 5.5], [-11.763, 2.979, 5.5], [-5.88, 8.862, 5.5], [-0.006, 9.092, 5.522], [-5.889, 3.209, 5.522], [-7.309, 4.41, 5.784], [-1.426, 10.294, 5.784], [-1.409, 4.402, 5.764], [-7.292, 10.286, 5.764], [-10.344, 4.412, 5.784], [-4.461, 10.296, 5.784], [-4.476, 4.422, 5.764], [-10.36, 10.305, 5.764], [-8.707, 5.731, 5.735], [-2.824, 11.614, 5.735], [-3.066, 5.73, 5.709], [-8.949, 11.613, 5.709], [-8.944, 3.096, 5.731], [-3.061, 8.98, 5.731], [-2.819, 3.093, 5.712], [-8.702, 8.976, 5.712], [-10.326, 1.476, 5.753], [-4.443, 7.359, 5.753], [-0.002, 7.354, 6.497], [-5.885, 1.47, 6.497], [-10.145, 4.428, 7.716], [-4.262, 10.312, 7.716], [-4.273, 4.397, 7.688], [-10.156, 10.281, 7.688], [-7.506, 4.395, 7.716], [-1.622, 10.278, 7.716], [-1.611, 4.428, 7.688], [-7.494, 10.312, 7.688], [-8.793, 2.945, 7.816], [-2.91, 8.828, 7.816], [-2.978, 2.952, 7.774], [-8.862, 8.835, 7.774], [-2.906, 5.873, 7.773], [-8.789, 11.756, 7.773], [-8.858, 5.879, 7.814], [-2.975, 11.763, 7.814], [-1.558, 7.348, 7.798], [-7.441, 1.465, 7.798], [-7.569, 7.361, 7.781], [-1.686, 1.478, 7.781], [-4.199, 7.348, 7.779], [-10.082, 1.464, 7.779], [-10.211, 7.36, 7.799], [-4.328, 1.477, 7.799], [0.0, 10.296, 8.787], [-5.883, 4.412, 8.787], [0.0, 4.412, 8.787], [-5.883, 10.296, 8.787], [-2.942, 8.619, 9.807], [-8.844, 2.719, 9.832], [-8.845, 8.731, 9.767], [-2.949, 2.844, 9.774], [-2.936, 5.982, 9.766], [-8.843, 0.105, 9.781], [-8.832, 6.092, 9.811], [-2.962, 0.209, 9.822], [-10.314, 1.437, 9.684], [-4.424, 7.33, 9.722], [-10.313, 7.385, 9.766], [-4.436, 1.494, 9.77], [-1.461, 7.331, 9.774], [-7.352, 1.45, 9.792], [-1.479, 1.497, 9.756], [-7.36, 7.376, 9.727], [0.012, 2.772, 9.91], [-5.911, 8.671, 9.864], [-11.758, 8.698, 9.917], [-5.858, 2.822, 9.943], [-11.737, 0.15, 9.917], [-5.866, 6.019, 9.884], [-0.019, 6.027, 9.896], [-5.912, 0.142, 9.917], [-8.842, 5.918, 11.867], [-2.978, 11.797, 11.882], [-2.909, 4.42, 10.99], [-8.874, 10.29, 11.009], [-1.324, 7.465, 11.864], [-7.222, 1.594, 11.869], [-1.342, 1.372, 11.839], [-7.221, 7.256, 11.827], [-10.482, 1.601, 12.11], [-4.582, 7.459, 11.82], [-10.448, 7.258, 11.867], [-4.593, 1.347, 11.894], [-11.791, 11.736, 11.853], [-5.838, 5.892, 11.809], [-11.764, 5.834, 11.817], [-5.97, 11.737, 11.851], [-0.02, 2.996, 11.843], [-5.968, 8.841, 11.789], [0.027, 8.832, 11.847], [-5.822, 2.957, 11.874], [-10.337, 4.429, 12.027], [-4.53, 10.252, 12.162], [-10.587, 10.302, 12.056], [-4.586, 4.444, 12.101], [-1.496, 10.312, 12.183], [-7.228, 4.432, 12.183], [-1.227, 4.421, 12.045], [-7.164, 10.29, 12.015], [-2.963, 8.796, 11.839], [-8.833, 2.982, 11.868], [-3.137, 19.551, 14.985], [-3.552, 12.22, 15.101], [-4.544, 9.89, 14.326], [-4.201, 16.679, 14.256], [-5.237, 14.322, 15.091], [-6.14, 11.735, 15.161], [-7.081, 9.179, 14.951], [-5.655, 18.738, 14.934], [-6.862, 16.277, 14.376], [-7.776, 13.726, 14.942], [-8.715, 11.251, 15.057], [-9.688, 8.671, 15.005], [-8.247, 18.33, 15.127], [-9.323, 15.774, 15.088], [-10.277, 13.239, 14.287], [-11.231, 10.744, 15.07], [-12.3, 19.969, 15.112], [-10.86, 17.867, 15.082], [-11.839, 15.258, 15.145], [-12.778, 12.786, 15.012], [-1.901, 10.258, 14.373], [-13.484, 17.343, 14.962], [-2.661, 14.807, 15.089], [-3.182, 9.169, 17.441], [-3.746, 13.753, 17.396], [-4.742, 11.157, 17.381], [-4.24, 18.316, 17.229], [-5.246, 15.834, 17.399], [-6.297, 13.249, 17.424], [-7.295, 10.645, 17.391], [-5.705, 8.628, 17.334], [-6.78, 17.832, 17.399], [-7.8, 15.296, 17.329], [-8.836, 12.727, 17.446], [-9.854, 10.179, 17.398], [-8.294, 19.896, 17.403], [-9.346, 17.325, 17.435], [-10.375, 14.73, 17.409], [-11.387, 12.23, 17.402], [-12.418, 9.668, 17.424], [-10.887, 19.373, 17.424], [-11.912, 16.809, 17.436], [-12.95, 14.238, 17.423], [-2.192, 11.683, 17.391], [-13.474, 18.855, 17.333], [-2.699, 16.317, 17.459], [-3.036, 19.41, 19.761], [-3.548, 12.248, 19.761], [-4.571, 9.69, 19.761], [-4.059, 16.852, 19.761], [-5.082, 14.294, 19.761], [-6.106, 11.737, 19.761], [-7.129, 9.179, 19.761], [-5.594, 18.899, 19.761], [-6.617, 16.341, 19.761], [-7.64, 13.783, 19.761], [-8.663, 11.225, 19.761], [-9.687, 8.667, 19.761], [-8.152, 18.387, 19.761], [-9.175, 15.829, 19.761], [-10.198, 13.271, 19.761], [-11.221, 10.713, 19.761], [-12.244, 19.922, 19.761], [-10.71, 17.876, 19.761], [-11.733, 15.318, 19.761], [-12.756, 12.76, 19.761], [-2.013, 10.202, 19.761], [-13.268, 17.364, 19.761], [-2.524, 14.806, 19.761], [-3.206, 9.179, 22.132], [-3.718, 13.783, 22.132], [-4.741, 11.225, 22.132], [-4.23, 18.387, 22.132], [-5.253, 15.829, 22.132], [-6.276, 13.271, 22.132], [-7.299, 10.713, 22.132], [-5.764, 8.667, 22.132], [-6.788, 17.876, 22.132], [-7.811, 15.318, 22.132], [-8.834, 12.76, 22.132], [-9.857, 10.202, 22.132], [-8.322, 19.922, 22.132], [-9.346, 17.364, 22.132], [-10.369, 14.806, 22.132], [-11.392, 12.248, 22.132], [-12.415, 9.69, 22.132], [-10.88, 19.41, 22.132], [-11.903, 16.852, 22.132], [-12.927, 14.294, 22.132], [-2.183, 11.737, 22.132], [-13.438, 18.899, 22.132], [-2.695, 16.341, 22.132]]}, "structure_relaxed_by_DFT": {"cell_angstrom": [[0.0, 11.766, 0.0], [-11.766, 0.0, 0.0], [0.0, 0.0, 27.632]], "elements": ["Mg", "Mg", "O", "O", "O", "O", "O", "O", "O", "O", "Ga", "Ga", "Ga", "Ga", "Ga", "Ga", "Ga", "Ga", "O", "O", "O", "O", "O", "O", "O", "O", "Mg", "Mg", "Mg", "Mg", "O", "O", "O", "O", "O", "O", "O", "O", "Ga", "Ga", "Ga", "Ga", "Ga", "Ga", "Ga", "Ga", "O", "O", "O", "O", "O", "O", "O", "O", "Mg", "Mg", "Mg", "Mg", "O", "O", "O", "O", "O", "O", "O", "O", "Ga", "Ga", "Ga", "Ga", "Ga", "Ga", "Ga", "Ga", "O", "O", "O", "O", "O", "O", "O", "O", "Mg", "Mg", "Mg", "Mg", "O", "O", "O", "O", "O", "O", "O", "O", "Ga", "Ga", "Ga", "Ga", "Ga", "Ga", "Ga", "Ga", "O", "O", "O", "O", "O", "O", "O", "O", "Mg", "Mg", "Zn", "Zn", "Zn", "Zn", "Zn", "Zn", "Zn", "Zn", "Zn", "Zn", "Zn", "Zn", "Zn", "Zn", "Zn", "Zn", "Zn", "Zn", "Zn", "Zn", "Zn", "Zn", "Zn", "Zn", "Zn", "Zn", "Zn", "Zn", "Zn", "Zn", "Zn", "Zn", "Zn", "Zn", "Zn", "Zn", "Zn", "Zn", "Zn", "Zn", "Zn", "Zn", "Zn", "Zn", "Zn", "Zn", "Zn", "Zn", "Zn", "Zn", "Zn", "Zn", "Zn", "Zn", "Zn", "Zn", "Zn", "Zn", "Zn", "Zn", "Zn", "Zn", "Zn", "Zn", "Zn", "Zn", "Zn", "Zn", "Zn", "Zn", "Zn", "Zn", "Zn", "Zn", "Zn", "Zn", "Zn", "Zn", "Zn", "Zn", "Zn", "Zn", "Zn", "Zn", "Zn", "Zn", "Zn", "Zn", "Zn", "Zn", "Zn", "Zn"], "positions_angstrom": [[-7.322, 7.349, 5.757], [-1.439, 1.466, 5.757], [-11.762, 5.614, 5.52], [-5.879, 11.498, 5.52], [-0.006, 11.727, 5.5], [-5.889, 5.844, 5.5], [-11.763, 2.979, 5.5], [-5.88, 8.862, 5.5], [-0.006, 9.092, 5.522], [-5.889, 3.209, 5.522], [-7.309, 4.41, 5.784], [-1.426, 10.294, 5.784], [-1.409, 4.402, 5.764], [-7.292, 10.286, 5.764], [-10.344, 4.412, 5.784], [-4.461, 10.296, 5.784], [-4.476, 4.422, 5.764], [-10.36, 10.305, 5.764], [-8.707, 5.731, 5.735], [-2.824, 11.614, 5.735], [-3.066, 5.73, 5.709], [-8.949, 11.613, 5.709], [-8.944, 3.096, 5.731], [-3.061, 8.98, 5.731], [-2.819, 3.093, 5.712], [-8.702, 8.976, 5.712], [-10.326, 1.476, 5.753], [-4.443, 7.359, 5.753], [-0.002, 7.354, 6.497], [-5.885, 1.47, 6.497], [-10.145, 4.428, 7.716], [-4.262, 10.312, 7.716], [-4.273, 4.397, 7.688], [-10.156, 10.281, 7.688], [-7.506, 4.395, 7.716], [-1.622, 10.278, 7.716], [-1.611, 4.428, 7.688], [-7.494, 10.312, 7.688], [-8.793, 2.945, 7.816], [-2.91, 8.828, 7.816], [-2.978, 2.952, 7.774], [-8.862, 8.835, 7.774], [-2.906, 5.873, 7.773], [-8.789, 11.756, 7.773], [-8.858, 5.879, 7.814], [-2.975, 11.763, 7.814], [-1.558, 7.348, 7.798], [-7.441, 1.465, 7.798], [-7.569, 7.361, 7.781], [-1.686, 1.478, 7.781], [-4.199, 7.348, 7.779], [-10.082, 1.464, 7.779], [-10.211, 7.36, 7.799], [-4.328, 1.477, 7.799], [0.0, 10.296, 8.787], [-5.883, 4.412, 8.787], [0.0, 4.412, 8.787], [-5.883, 10.296, 8.787], [-2.94, 8.62, 9.784], [-8.82, 2.731, 9.795], [-8.843, 8.736, 9.751], [-2.946, 2.846, 9.757], [-2.936, 5.977, 9.748], [-8.828, 0.098, 9.762], [-8.831, 6.09, 9.789], [-2.956, 0.204, 9.796], [-10.302, 1.437, 9.745], [-4.427, 7.33, 9.735], [-10.314, 7.384, 9.779], [-4.431, 1.497, 9.784], [-1.457, 7.324, 9.785], [-7.34, 1.447, 9.795], [-1.466, 1.497, 9.756], [-7.356, 7.38, 9.741], [0.002, 2.781, 9.868], [-5.907, 8.676, 9.847], [-11.762, 8.695, 9.892], [-5.855, 2.821, 9.915], [-11.748, 0.145, 9.876], [-5.869, 6.024, 9.852], [-0.014, 6.024, 9.88], [-5.901, 0.139, 9.898], [-8.829, 5.903, 11.844], [-2.965, 11.777, 11.837], [-2.914, 4.419, 10.989], [-8.859, 10.292, 11.01], [-1.329, 7.457, 11.828], [-7.212, 1.598, 11.84], [-1.331, 1.362, 11.812], [-7.218, 7.254, 11.794], [-10.442, 1.582, 11.9], [-4.574, 7.452, 11.785], [-10.443, 7.26, 11.832], [-4.573, 1.35, 11.854], [-11.781, 11.729, 11.821], [-5.848, 5.874, 11.785], [-11.759, 5.83, 11.821], [-5.945, 11.734, 11.846], [-0.003, 2.995, 11.81], [-5.952, 8.842, 11.794], [0.019, 8.837, 11.838], [-5.824, 2.973, 11.863], [-10.325, 4.42, 11.984], [-4.5, 10.252, 12.112], [-10.585, 10.3, 11.992], [-4.602, 4.449, 12.036], [-1.49, 10.296, 12.13], [-7.24, 4.438, 12.115], [-1.216, 4.41, 11.986], [-7.14, 10.293, 11.969], [-2.959, 8.796, 11.812], [-8.813, 2.991, 11.818], [-3.122, 19.431, 14.897], [-3.561, 12.231, 14.979], [-4.546, 9.8, 14.354], [-4.139, 16.789, 14.343], [-5.176, 14.298, 14.922], [-6.136, 11.715, 15.01], [-7.128, 9.181, 14.797], [-5.645, 18.833, 14.888], [-6.768, 16.288, 14.471], [-7.718, 13.722, 14.792], [-8.706, 11.216, 14.925], [-9.709, 8.665, 14.844], [-8.229, 18.364, 14.989], [-9.277, 15.768, 14.968], [-10.24, 13.245, 14.346], [-11.234, 10.727, 14.936], [-12.301, 19.924, 14.954], [-10.801, 17.856, 14.912], [-11.806, 15.267, 14.982], [-12.786, 12.775, 14.842], [-1.949, 10.238, 14.4], [-13.37, 17.334, 14.762], [-2.623, 14.806, 14.93], [-3.207, 9.159, 17.238], [-3.741, 13.772, 17.228], [-4.727, 11.179, 17.218], [-4.248, 18.36, 17.197], [-5.253, 15.841, 17.197], [-6.292, 13.25, 17.246], [-7.301, 10.667, 17.224], [-5.738, 8.65, 17.161], [-6.792, 17.838, 17.219], [-7.795, 15.295, 17.182], [-8.844, 12.738, 17.247], [-9.874, 10.176, 17.223], [-8.304, 19.906, 17.224], [-9.356, 17.326, 17.259], [-10.37, 14.758, 17.225], [-11.386, 12.241, 17.228], [-12.44, 9.665, 17.224], [-10.877, 19.387, 17.227], [-11.924, 16.822, 17.25], [-12.945, 14.256, 17.227], [-2.174, 11.706, 17.232], [-13.465, 18.862, 17.159], [-2.71, 16.331, 17.243], [-3.062, 19.399, 19.49], [-3.573, 12.237, 19.49], [-4.596, 9.679, 19.49], [-4.085, 16.841, 19.49], [-5.108, 14.284, 19.49], [-6.131, 11.726, 19.49], [-7.154, 9.168, 19.49], [-5.619, 18.888, 19.49], [-6.643, 16.33, 19.49], [-7.666, 13.772, 19.49], [-8.689, 11.214, 19.49], [-9.712, 8.656, 19.49], [-8.177, 18.376, 19.49], [-9.2, 15.818, 19.49], [-10.224, 13.26, 19.49], [-11.247, 10.702, 19.49], [-12.27, 19.911, 19.49], [-10.735, 17.865, 19.49], [-11.758, 15.307, 19.49], [-12.782, 12.749, 19.49], [-2.038, 10.191, 19.49], [-13.293, 17.353, 19.49], [-2.55, 14.795, 19.49], [-3.232, 9.168, 21.86], [-3.744, 13.772, 21.86], [-4.767, 11.214, 21.86], [-4.255, 18.376, 21.86], [-5.278, 15.818, 21.86], [-6.302, 13.26, 21.86], [-7.325, 10.702, 21.86], [-5.79, 8.656, 21.86], [-6.813, 17.864, 21.86], [-7.836, 15.307, 21.86], [-8.859, 12.749, 21.86], [-9.883, 10.191, 21.86], [-8.348, 19.911, 21.86], [-9.371, 17.353, 21.86], [-10.394, 14.795, 21.86], [-11.417, 12.237, 21.86], [-12.44, 9.679, 21.86], [-10.906, 19.399, 21.86], [-11.929, 16.841, 21.86], [-12.952, 14.284, 21.86], [-2.209, 11.726, 21.86], [-13.464, 18.888, 21.86], [-2.72, 16.33, 21.86]]}, "run_times": ["search of a film's placings with PET-MAD (204 atoms): 218 s on 16 vCPUs (AMD EPYC).", "r²SCAN+rVV10 relaxation of a slab, 5 runs (92 to 204 atoms): 55 to 537 s each on 16 vCPUs (AMD EPYC, Intel Xeon).", "r²SCAN+rVV10 levels of a slab (204 atoms): 115 s on 16 vCPUs (AMD EPYC)."]}